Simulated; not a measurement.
{"material": "amorphous Ge₂₁Si₉S₇₀", "family": "chalcogenide glasses", "design": {"Ge": 21, "As": 0, "Sb": 0, "Si": 9, "Ga": 0, "chalcogens": {"S": 100}}, "nominal_atomic_percent": {"Ge": 21, "Si": 9, "S": 70.0}, "method": "A learned potential (a NEP fitted to r²SCAN-D3) cooled 16 melts of about 400 atoms from 1400 K at 0.5 K/ps in LAMMPS. The melts were cooled under 0.1 GPa, which was then released. The densities and neighbours are the potential's, at 300 K, over the 16 that stayed amorphous. The mean coordination counts an atom's neighbours, which lie within 1.18 times the sum of the covalent radii. The neighbours are counted in the same way. The rest are means over small cells, which the potential quenched faster. r²SCAN-D3 in the DFT code relaxed the atoms without spin, in a cell whose volume the potential had set, and HSE06 was run on the result. A gap lies between a cell's highest filled and lowest empty levels at Γ. The gap without tail states leaves about four orbitals per hundred atoms out of each band. The formation energy is from the elements' crystals, with no correction. The quench is many orders of magnitude faster than any real melt's, and the glass has no hydrogen or pores, so a deposited film may be denser or lighter. This composition may crystallise or unmix when it is really melted. In tests r²SCAN-D3 lowered the potential's resting cells by 20 to 75 meV/atom, so the potential's structures are approximate.", "check_against_measurements": {"summary": "This method's density was compared with 44 bulk chalcogenide glasses. It was 5% low on average and 12% low at worst, and a change between any two was off by 4.4% (root mean square). Between like glasses of one series it did no better than keeping the volume of an atom constant. The error follows the composition, for a reason that is unchecked. Ge–As–Se glasses with at most 25% Ge and at least 60% Se were 6 to 10% too light and GeS₂ 12%, while selenides with 33 to 40% Ge were within 2%, glasses with Ga within about 3%, and tellurides 0 to 5% too light. The number density is the same quantity over the known mean mass, so it has the same errors. No deposited film was compared, and nor was any gap, formation energy or coordination number.", "properties": {"density": {"bar": "met", "least_change_taken_as_resolved": "13%"}, "number density": {"bar": "met", "least_change_taken_as_resolved": "13%"}}}, "density_g_per_cm3": {"mean": 2.098, "standard_error": 0.015}, "atoms_per_nm3": {"mean": 31.409, "standard_error": 0.23}, "mean_coordination": {"mean": 2.611, "standard_error": 0.003}, "formation_energy_ev_per_atom": {"mean": -0.35, "standard_error": 0.004}, "r2scan_gap_ev": {"mean": 1.734, "standard_error": 0.212}, "r2scan_gap_without_tail_states_ev": {"mean": 2.561, "standard_error": 0.063}, "hse06_gap_ev": {"mean": 2.45, "standard_error": 0.219}, "hse06_gap_without_tail_states_ev": {"mean": 3.322, "standard_error": 0.065}, "each_glass_density_g_per_cm3": [2.12, 1.949, 2.101, 2.117, 2.092, 2.071, 2.073, 2.167, 2.114, 2.17, 2.049, 2.144, 2.001, 2.186, 2.1, 2.109], "neighbours": {"Ge": {"Ge": {"number": 0.04, "distance_angstrom": 2.788}, "Si": {"number": 0.013, "distance_angstrom": 2.709}, "S": {"number": 3.987, "distance_angstrom": 2.241}}, "Si": {"Ge": {"number": 0.03, "distance_angstrom": 2.709}, "Si": {"number": 0.035, "distance_angstrom": 2.586}, "S": {"number": 4.0, "distance_angstrom": 2.137}}, "S": {"Ge": {"number": 1.196, "distance_angstrom": 2.241}, "Si": {"number": 0.514, "distance_angstrom": 2.137}, "S": {"number": 0.285, "distance_angstrom": 2.06}}}, "small_cells": {"asked": 6, "relaxed": 6, "with_hse06": 6, "whose_relaxation_ended_early": 0, "with_crystalline_order": 0}, "run_times": ["a learned potential's quench at 0.5 K/ps in LAMMPS, 4 melts to a run, 4 runs (400 atoms): 5,464 to 5,996 s each on 4 vCPUs (AMD EPYC).", "a learned potential's quench of 6 small cells in LAMMPS (80 atoms): 518 s on 4 vCPUs (AMD EPYC).", "r²SCAN-D3 relaxation, 6 runs (80 to 82 atoms): 58 to 284 s each on 16 vCPUs (AMD EPYC, Intel Xeon).", "r²SCAN-D3 single point, 6 runs (80 to 82 atoms): 7 to 21 s each on 16 vCPUs (AMD EPYC, Intel Xeon).", "HSE06 single point, 6 runs (80 to 82 atoms): 23 to 30 s each on 16 vCPUs (AMD EPYC, Intel Xeon)."]}